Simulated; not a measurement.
{"title": "Diffusion of Rh through NiSi₂, by Ni vacancies", "series": ["Guests in NiSi₂, on the Ni site", "Rh in silicides, on a metal's site"], "method": "Plane-wave PAW DFT in our DFT code, in a neutral periodic cell of the ideal crystal, of fixed size, at 0 K, with no zero-point energy or spin–orbit coupling. The learned potentials PET-MAD-S 1.6 and PET-OMat-S 1.0 proposed starting structures, and give none of the values. r²SCAN relaxed them with quicker settings: a 2×2×2 k-mesh, a smearing of 0.2 eV, coarser grids, larger cores for a host's late metals, and plane waves that fade out around 390 eV. r²SCAN's energies are single points at those structures, on a 5×5×5 mesh (interpolated from a coarser one) with that cutoff at 510 eV and a search for lower electronic and magnetic states, and are extrapolated from a smearing of 0.1 eV to none. PBEsol, RPBE and optB86b-vdW gave single points on the coarse mesh, with spin only where r²SCAN has moments and with those structures stretched to each one's own lattice, and take r²SCAN's correction for the mesh.", "search": "As the barrier was high, each potential led a search of its own. In the one that is kept, the potential found 38 forms and tried 253 paths between them. Over both, r²SCAN made 37 relaxations, screened the saddles that could matter by single points, and made 15 climbing-image elastic bands, from bent starts. No saddle's vibrations were calculated. The search allows one vacancy, within 6.9 Å of the guest, and at most one host atom on a wrong site, so it leaves out clusters of vacancies. This is diffusion through the perfect lattice, while in a real film grain boundaries are often much faster.", "definitions": "The migration barrier is the highest saddle of the lowest path found on which the guest can travel without end, over the defect's lowest form. The pair has to travel as a whole, so the vacancy must also get round the guest, or leave it and come back. A binding energy is positive where the two attract. The activation energies are the highest saddle over the lone guest on its site, with and without the cost of making the vacancy, and hold at low temperature while few guests are paired. But where a vacancy costs less than the binding energy, most guests on these sites are paired in equilibrium, so the one with equilibrium vacancies counts from the pair, and equals the migration barrier. Clusters aren't allowed for. A guest that prefers another sort of site has to pay that difference too. A removed host atom goes to a reservoir at either of two limits. Each is where the host meets that pure element (face-centred cubic Ni; diamond-cubic Si) or, if that comes first, where the other element's vacancies cost nothing. Each method has its own limits, which are named as in r²SCAN. These are outer bounds, which ignore antisites, the host's other compounds and any that the guest would form. A relaxation volume is by how much the defect would swell a free crystal, and directions are on the conventional cell's three axes.", "known_errors": "Against measurements, the main method's activation energies with equilibrium vacancies, taken at a pure element's chemical potential or midway between the two and not at these records' narrower limits, were 51% off on average (2.25 eV, and at worst 101% too high, for Mo in MoSi₂) for 10 cases in TiC, ZrC, NbC, NiAl, MoSi₂, TiSi₂, CoSi₂ and TiN, and 9 were too high. That misses our mark for the values. The other functionals erred alike. The cell's size and the search's limits explain a part. The rest, which wasn't tested, is probably that real samples are off stoichiometry, and diffuse by clusters of defects or along boundaries. So diffusion in a real film may be many decades faster. The barrier wasn't checked apart from the other terms. In tests, a final mesh 1.6 times as dense moved 9 barriers by 0.01 eV on average (0.4% of their size, and 0.03 eV at most), and 21 vacancies' formation energies by 0.03 eV on average (1.4% of their size, and 0.13 eV at most). Cells of twice the size moved 14 barriers by 0.09 eV on average (3.0% of their size, and 0.39 eV at most), and 12 vacancies' formation energies by 0.07 eV on average (2.3% of their size, and 0.29 eV at most). VASP in our DFT code's place moved 7 barriers by 0.01 eV on average (0.3% of their size, and 0.02 eV at most), and 4 vacancies' formation energies by 0.01 eV on average (0.3% of their size, and 0.02 eV at most). The search can miss a lower path or form. Of 53 routes that a test searched again, twice as hard and with other potentials, 4 ended with a saddle or a resting form over 0.1 eV lower, and 2 with one that much higher, by up to 23% of the barrier. Binding energies are less sure in proportion. The denser mesh moved 7 of them by 0.03 eV on average (9% of their size, and 0.06 eV at most), and the larger cells moved 10 by 0.04 eV (10%, and 0.14 eV at most).", "doubts": ["Some of these results are doubtful; see the notes after them."], "host": {"name": "NiSi₂", "structure": "fluorite", "space_group": "Fm-3m (225)", "r²SCAN lattice constants, Å": [5.386, 5.386, 5.386], "r²SCAN bulk modulus, GPa": 161, "supercell": "192 sites, at least 15.23 Å from their images", "formation energy, eV per atom": {"r²SCAN": -0.35, "PBEsol": -0.45, "RPBE": -0.31, "optB86b-vdW": -0.33}, "r²SCAN mean Bader charges, e": {"Ni": -0.97, "Si": 0.49}, "r²SCAN chemical potentials, in eV from the pure elements'": {"Ni-rich (where Si vacancies cost nothing)": {"Ni": -0.71, "Si": -0.17}, "Si-rich": {"Ni": -1.05, "Si": 0.0}}}, "values": {"migration barrier, eV": {"r²SCAN": 3.79, "PBEsol": 3.57, "RPBE": 3.25, "optB86b-vdW": 3.39}, "vacancy's formation energy, eV": {"against pure Ni": {"r²SCAN": 2.5, "PBEsol": 2.41, "RPBE": 2.22, "optB86b-vdW": 2.18}, "Ni-rich (where Si vacancies cost nothing)": {"r²SCAN": 1.78, "PBEsol": 2.41, "RPBE": 2.22, "optB86b-vdW": 2.18}, "Si-rich": {"r²SCAN": 1.45, "PBEsol": 1.05, "RPBE": 1.28, "optB86b-vdW": 1.2}}, "activation energy with equilibrium vacancies, eV": {"Ni-rich (where Si vacancies cost nothing)": {"r²SCAN": 5.56, "PBEsol": 5.97, "RPBE": 5.46, "optB86b-vdW": 5.56}, "Si-rich": {"r²SCAN": 5.22, "PBEsol": 4.61, "RPBE": 4.52, "optB86b-vdW": 4.58}}, "binding energy of the lowest pair, eV": {"r²SCAN": 0.01, "PBEsol": 0.01, "RPBE": 0.01, "optB86b-vdW": 0.01}, "activation energy at a fixed concentration of vacancies, eV": {"r²SCAN": 3.77, "PBEsol": 3.56, "RPBE": 3.24, "optB86b-vdW": 3.38}, "r²SCAN binding energy of a pair 6.6 Å apart, partly with the quicker settings, eV": 0.01, "the path's highest hop that moves the guest": {"in which": "the guest moves 1.94 Å", "its top over the lowest pair, eV": {"r²SCAN": 3.6, "PBEsol": 3.47, "RPBE": 3.09, "optB86b-vdW": 3.26}}, "directions": "That barrier is for travel in all three dimensions.", "agreement": "r²SCAN, PBEsol, RPBE and optB86b-vdW put the migration barrier from 3.25 to 3.79 eV, a spread of 14% of r²SCAN's value."}, "rates": {"about": "Each is log₁₀ of a rate in s⁻¹, as ν exp(−E/kT) with that functional's energy. ν is 6.3 THz, the frequency in a sine-shaped well of the limiting hop's r²SCAN height, length and mass. That leaves out the entropy and the number of equivalent hops, which can add two or more decades, and an error of 0.1 eV is 0.75 decades at 400 °C.", "one pair's passages over the highest saddle": {"100 °C": {"r²SCAN": -38.4, "PBEsol": -35.4, "RPBE": -31.1, "optB86b-vdW": -33.0}, "400 °C": {"r²SCAN": -15.6, "PBEsol": -13.9, "RPBE": -11.6, "optB86b-vdW": -12.6}, "800 °C": {"r²SCAN": -5.0, "PBEsol": -4.0, "RPBE": -2.5, "optB86b-vdW": -3.1}}}, "the lowest form, in r²SCAN": {"form": "The guest is on a site of Ni, 0.07 Å from its centre. Empty site: Ni (3.7 Å from the guest).", "guest's nearest atoms' distances, Å": {"Si": [2.41, 2.41, 2.41, 2.41, 2.42, 2.42, 2.43, 2.43]}, "guest's Bader charge, e": -1.5, "guest's Bader volume, Å³": 18.8, "guest's moment, μB": 0.0, "relaxation volume, Å³": -0.8, "atoms around the guest (x y z from it, Å)": "Si -1.39 -1.43 1.35; Si 1.39 -1.43 1.35; Si -1.39 1.35 -1.44; Si 1.39 1.35 -1.43; Si 1.36 1.42 1.41; Si -1.36 1.42 1.41; Si -1.38 -1.41 -1.41; Si 1.38 -1.41 -1.41"}, "the highest saddle, in r²SCAN": {"on a hop in which": "an atom of Si moves 1.69 Å", "that atom's nearest atoms' distances, Å": {"Si": [2.34, 2.34, 2.34, 2.95, 2.98], "Ni": [2.8, 2.82]}, "guest's nearest atoms' distances, Å": {"Si": [2.29, 2.3, 2.3, 2.32, 2.66, 2.81, 2.81, 2.85], "Ni": [2.78, 2.78, 2.83, 2.83]}, "guest's Bader charge, e": -1.25, "guest's Bader volume, Å³": 17.4, "guest's moment, μB": 0.0, "relaxation volume, Å³": 7.0, "atoms around the guest (x y z from it, Å)": "Si 0.71 -1.55 1.53; Si 0.71 1.53 -1.55; Si 2.28 0.19 0.19; Si 0.75 -1.55 -1.55; Si -1.93 1.29 1.29; Ni -0.68 2.70 -0.12; Ni -0.68 -0.12 2.70; Si -2.04 -1.40 1.32; Si -2.05 1.32 -1.41; Ni -0.64 -0.04 -2.75; Ni -0.65 -2.75 -0.04; Si -2.03 -1.41 -1.41; Ni -3.39 -0.05 -0.05"}, "path": {"about": "Energies here are r²SCAN's with the quicker settings, over form A, which is the lowest with the final ones. These hops can be repeated without end, and each round advances the guest by 1.9 Å along [1 0 -1] on average.", "forms": {"A": {"energy, eV": 0.0, "form": "The guest is on a site of Ni, 0.07 Å from its centre. Empty site: Ni (3.7 Å from the guest)."}, "B": {"energy, eV": 2.9, "form": "The guest is on a site of Ni, 0.03 Å from its centre. Empty or shared sites: Ni (3.8 Å from the guest), Ni (6.6 Å from the guest). An atom of Ni (5.7 Å from the guest) lies off the sites, 2.28 Å from an atom of Si."}, "C": {"energy, eV": 0.01, "form": "The guest is on a site of Ni, 0.0 Å from its centre. Empty site: Ni (6.6 Å from the guest)."}, "D": {"energy, eV": 0.69, "form": "The guest is on a site of Ni, 0.09 Å from its centre. Empty or shared site: Si (2.4 Å from the guest). An atom of Si (3.8 Å from the guest) stands on a site of Ni."}, "E": {"energy, eV": 1.34, "form": "The guest is on a site of Si, 0.11 Å from its centre. Empty or shared site: Ni (2.3 Å from the guest). An atom of Si (2.3 Å from the guest) stands on a site of Ni."}, "F": {"energy, eV": 3.64, "form": "The guest lies off the sites, 1.89 Å from the nearest. Empty or shared sites: Si (1.9 Å from the guest), Ni (4.2 Å from the guest). An atom of Si (2.3 Å from the guest) stands on a site of Ni."}, "G": {"energy, eV": 3.19, "form": "The guest lies off the sites, 1.91 Å from the nearest. Empty or shared sites: Si (1.9 Å from the guest), Ni (2.1 Å from the guest), Si (3.8 Å from the guest). An atom of Si (3.8 Å from the guest) stands on a site of Ni. An atom of Si lies off the sites, 2.37 Å from the guest."}}, "hops": [{"from": "A", "to": "B", "in which": "an atom of Ni moves 2.73 Å", "top, eV": 3.42}, {"from": "B", "to": "C", "in which": "an atom of Ni moves 2.36 Å", "top, eV": 3.43}, {"from": "C", "to": "B", "in which": "an atom of Ni moves 2.36 Å", "top, eV": 3.43}, {"from": "B", "to": "A", "in which": "an atom of Ni moves 2.73 Å", "top, eV": 3.42}, {"from": "A", "to": "D", "in which": "an atom of Si moves 2.07 Å", "top, eV": 1.15}, {"from": "D", "to": "E", "in which": "the guest moves 2.35 Å", "top, eV": 2.49}, {"from": "E", "to": "F", "in which": "the guest moves 1.94 Å", "top, eV": 3.65}, {"from": "F", "to": "G", "in which": "an atom of Si moves 1.69 Å", "top, eV": 3.84}, {"from": "G", "to": "E", "in which": "the guest moves 1.95 Å and an atom of Si moves 1.19 Å", "top, eV": 3.22}, {"from": "E", "to": "D", "in which": "the guest moves 2.35 Å", "top, eV": 2.49}, {"from": "D", "to": "A", "in which": "an atom of Si moves 2.07 Å", "top, eV": 1.15}]}, "notes_on_the_results": {"doubts": ["A host atom's hop limits the path, and atoms can take wrong sites well under its top. Cycles with two host atoms on wrong sites weren't tried, so the barrier is an upper bound."]}, "run_times": ["r²SCAN relaxation of the perfect supercell, in our DFT code (192 atoms): 103 s on 16 vCPUs (AMD EPYC).", "r²SCAN single points at the full cutoff, on the fine mesh with a search for lower electronic states, and on the coarse mesh, in our DFT code, 7 runs (191 to 192 atoms): 65 to 72 s each on one H100.", "single points in PBEsol, RPBE, optB86b-vdW, in our DFT code, 4 runs (191 to 192 atoms): 13 to 44 s each on one H100.", "relaxations of a reference crystal or molecule in each functional, in our DFT code, 8 runs (1 to 8 atoms): 6 to 19 s each on 8 vCPUs (AMD EPYC).", "a search for forms and paths with the learned potential PET-MAD-S 1.6, which only proposes structures (191 atoms): 2,864 s on 16 vCPUs (Intel Xeon).", "a stretch of the search for the lowest path, which is many r²SCAN relaxations and elastic bands, in our DFT code, 2 runs (191 atoms): 251 to 259 s each on one H100.", "a search for forms and paths with the learned potential PET-OMat-S 1.0, which only proposes structures (191 atoms): 4,584 s on 8 vCPUs (AMD EPYC).", "a search for single sites' forms with the learned potential PET-MAD-S 1.6, which only proposes structures, 2 runs (191 to 192 atoms): 134 to 350 s each on 8 vCPUs (AMD EPYC, Intel Xeon).", "r²SCAN relaxations of one site, in our DFT code, 2 runs (191 to 192 atoms): 213 to 397 s each on 8 vCPUs (AMD EPYC, Intel Xeon 6975P-C)."]}